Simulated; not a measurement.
{"formula": "NiPdAs", "space_group": "P-62m", "property": "vacancy", "of": {"defect": "Pd vacancy", "charge": 0}, "method": {"name": "r²SCAN supercell, relaxed in a fixed cell", "program": "dft", "known_error": "In 25 pure metals the vacancy's energy was 0.3 eV from the measured one on average and up to 1.1 eV off; no alloy or metallic compound was checked, and of magnetic compounds only two oxides, whose O vacancies were 0.3 and 0.9 eV too high."}, "notes": ["It is in a supercell of 54 atoms that repeats every 9.7 Å.", "In the compound the chemical potential of Pd is at most its element's, and wherever it is lower, the vacancy costs less by as much.", "The remaining notes are on the crystal's structure and ground state.", "A real form can lie above another if it is made at high pressure or temperature. DFT can also misrank two forms, as r²SCAN puts rutile above anatase, and hcp Co above bcc."], "caution": "The crystal's structure or ground state is in some doubt; see the notes after the results.", "structure": {"cell": {"a": 6.176, "c": 3.753}, "sites": [["Ni", "3f", 0.2492, 0, 0], ["Pd", "3g", 0.5884, 0, 0.5], ["As", "1b", 0, 0, 0.5], ["As", "2c", "1/3", "2/3", 0]], "relaxed_in": "r²SCAN", "starting_structure": "a calculated one from the Materials Project"}, "values": {"formation_energy_with_its_atom_put_in_its_element_eV": 0.25, "the_same_with_no_atom_moved_eV": 0.4, "element_as": "fcc Pd (space group Fm-3m, ferromagnetic in r²SCAN, unlike the real metal; the moments lower that metal by about 10 meV per Pd atom)", "change_of_net_moment_muB": 0.0}, "ground_state": {"method": "r²SCAN", "program": "dft", "energy_above_hull_meV_per_atom": 27, "magnetic_order": "none"}, "notes_on_the_results": {"notes": ["Relaxing moves the nearest atoms: 5 As by 0.05 to 0.17 Å inwards; 6 Ni by 0.02 Å outwards on average.", "A learned potential (PET-OMat) gave DFT its first guess, and found no other low minimum by pushing the atoms around this vacancy.", "The remaining notes are on the crystal's structure and ground state.", "The crystal lies 27 meV per atom above another structure of this formula, one built by analogy with a form of NiPdTe, in space group Pnma."]}, "run_times": {"this_property": ["The learned potential PET-OMat, relaxations of a supercell with a vacancy (53 atoms, 1 defect position): 25 s on 16 vCPUs (AMD EPYC).", "r²SCAN relaxation in a fixed cell, 2 runs (3×3×3 k-mesh, 4 steps): 63 s (54 atoms) and 78 s (53 atoms) on 16 vCPUs (AMD EPYC).", "r²SCAN single point, 4 runs (53 atoms): from 41 s (3×3×3 k-mesh) to 3.7 min (6×6×6 k-mesh) on 16 vCPUs (AMD EPYC), summing to 7.8 min.", "r²SCAN single point, 2 runs (9 atoms): 12 s (162 k-points) and 53 s (1,296 k-points) on 4 vCPUs (AMD EPYC).", "Together these used 2.9 vCPU-hours.", "Its runs, timed or not, include those on the perfect crystal, but not any shared ones behind its element's energy."]}}